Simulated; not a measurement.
{"formula": "VSbO5", "space_group": "C2/c", "property": "orbital make-up of the electronic states", "method": {"name": "r²SCAN, with Löwdin's projections of the states", "program": "our DFT code", "known_error": "In our tests on 61 crystals, our DFT code and VASP agreed within 0.05 eV on a centre and 1 point on a share nine times in ten, but another choice of orbitals often changes a share by 10 to 60% of itself, and typically moves a centre by 0.1 eV, or by 0.3 for an early metal's d and 0.7 for a metal's p."}, "notes": ["Our DFT code projects the states on free atoms' orbitals, made orthogonal by Löwdin's method, and our own script averages over energy, so counts and shares are approximate.", "A shell's centre is the mean energy of the middle 80% of its filled states, over all its element's atoms, and its marks are the means around their 10% and 90% points. Its count includes its share of the bonds, so a formally empty shell has one too.", "What a shell has below the lowest energy that is counted, as in the 2s bands of N, O and F, is left out, so its count can be short.", "Energies are from the valence-band top, and states are counted down to −12 eV, or −17 for Sb 5s. A shell may have gaps between its marks, so its centre is a mean and needn't be a level. Weight in a distant band can pull a mark far out, and the centre too.", "The shares of the highest filled and the lowest empty state are means over any states that are degenerate with them. Those within 0.3 eV can differ, since a flatter band nearby can outweigh that state.", "The rest of the states lies in shells that aren't named, such as most elements' outer s, or in no orbital, as between the atoms. Most metals' empty p shells aren't projected on, so their neighbours' counts and shares take in part of that weight.", "These states are calculated without spin–orbit coupling, which would split Sb 5p.", "The remaining notes are on the crystal's structure and ground state.", "In our tests on thirteen oxides of pentavalent V, the gap in r²SCAN was from 13% narrower than the measured one to 30% wider, and more often wider."], "structure": {"cell": {"a": 7.085, "b": 8.637, "c": 7.204, "beta": 113.9}, "sites": [["V", "4e", 0, 0.3366, 0.25], ["Sb", "4a", 0, 0, 0], ["O", "4e", 0, 0.9219, 0.25], ["O", "8f", 0.0769, 0.2147, 0.1091], ["O", "8f", 0.202, 0.4481, 0.406]], "relaxed_in": "r²SCAN", "starting_structure": "a calculated one, made by putting other elements into a structure from the Materials Project or the Crystallography Open Database and relaxing it with the learned potential PET-OMat"}, "values": {"filled_shells": {"V 3d": {"electrons_per_atom": 2.9, "centre_eV": -3.38, "lower_mark_eV": -5.3, "upper_mark_eV": -1.7}, "Sb 5s": {"electrons_per_atom": 0.6, "centre_eV": -8.12, "lower_mark_eV": -8.9, "upper_mark_eV": -5.9}, "Sb 5p": {"electrons_per_atom": 1.0, "centre_eV": -4.8, "lower_mark_eV": -5.9, "upper_mark_eV": -2.4}, "O 2p": {"electrons_per_atom": 4.9, "centre_eV": -2.26, "lower_mark_eV": -5.3, "upper_mark_eV": -0.5}}, "shares_within_0.3_eV_of_the_valence_band_top_percent": {"O 2p": 97, "V 3d": 2, "the rest": 1}, "shares_within_0.3_eV_of_the_conduction_band_bottom_percent": {"V 3d": 54, "O 2p": 20, "Sb 5s": 17, "the rest": 9}, "shares_of_the_highest_filled_state_percent": {"O 2p": 98, "the rest": 1}, "shares_of_the_lowest_empty_state_percent": {"V 3d": 54, "O 2p": 19, "Sb 5s": 18, "the rest": 9}}, "ground_state": {"method": "r²SCAN", "program": "our DFT code", "energy_above_hull_meV_per_atom": 0, "magnetic_order": "none"}, "run_times": {"this_property": ["Our DFT code, r²SCAN single point with density of states (14 atoms, 100 k-points, 1,089-point k-mesh for the density of states): 21 s on 16 vCPUs (AMD EPYC)."]}}